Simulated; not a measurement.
{"formula": "La2SbS5Br", "space_group": "Pnma", "property": "relaxed structure and formation energy", "method": {"name": "r²SCAN", "program": "dft", "known_error": "On compounds other than oxides and halides in our tests, it missed measured formation enthalpies by 0.06 eV per atom and volumes by 1.6% on average. Its competing phases and elements may have used any of our builds. Put on one zero, their energies agreed within 0.13 meV per atom in nine of ten, but about one magnetic run in fifty ended in another state."}, "notes": ["A learned potential took the relaxation's first steps, and DFT finished it. No distortion of lower symmetry was looked for, except any that an order of spins or orbitals brings, so the crystal may be unstable against one.", "The values with spin–orbit coupling rest on a further run, with no atom moved. All the others leave it out.", "The hull is built from a list of measured and predicted phases of these elements, in the same method. Most of those were relaxed by a learned potential and then loosely by DFT, which in a few left the potential's cell as it was.", "A label such as La1 counts that element's sites, in the structure's order.", "Our list of phases has no other structure of this formula, so none was compared.", "The gap in r²SCAN is typically 20 to 30% too narrow, by our tests."], "structure": {"cell": {"a": 9.002, "b": 5.473, "c": 18.072}, "sites": [["La", "4c", 0.1588, 0.25, 0.2003], ["La", "4c", 0.226, 0.25, 0.469], ["Sb", "4c", 0.0144, 0.25, 0.6674], ["S", "4c", 0.28, 0.25, 0.6413], ["S", "4c", 0.4269, 0.25, 0.9578], ["S", "4c", 0.4841, 0.25, 0.1556], ["S", "8d", 0.1513, 0.56, 0.827], ["Br", "4c", 0.0988, 0.25, 0.0285]], "relaxed_in": "r²SCAN", "before_relaxation": {"source": "a calculated one from the Materials Project", "space_group": "Pnma", "cell": {"a": 8.992, "b": 5.516, "c": 18.074}, "sites": [["La", "4c", 0.1554, 0.25, 0.1998], ["La", "4c", 0.2256, 0.25, 0.4703], ["Sb", "4c", 0.0138, 0.25, 0.6691], ["S", "4c", 0.2818, 0.25, 0.6422], ["S", "4c", 0.4265, 0.25, 0.9573], ["S", "4c", 0.4797, 0.25, 0.1536], ["S", "8d", 0.1549, 0.5612, 0.8267], ["Br", "4c", 0.0963, 0.25, 0.028]]}}, "values": {"formation_energy_eV_per_atom": -1.631, "energy_above_hull_meV_per_atom": 0, "cohesive_energy_eV_per_atom": 4.58, "band_gap_eV": 1.73, "gap_is_direct": true, "least_direct_gap_eV": 1.73, "density_g_per_cm3": 4.77, "volume_Å3_per_atom": 24.74, "magnetic_order": "none", "formation_energy_with_spin_orbit_eV_per_atom": -1.628, "band_gap_with_spin_orbit_eV": 1.71, "least_direct_gap_with_spin_orbit_eV": 1.71, "dimensions_of_bonding": 3, "is_polar": false, "nearest_neighbours_Å": {"S–S": 2.08, "Sb–S": 2.4, "La–S": 2.98, "La–Br": 3.15}, "neighbours": {"La1": "8 S (2 at 2.99, 2 at 3.02 and 4 at 3.04 Å) and 1 Br at 3.15 Å", "La2": "7 S at 2.98 to 3.15 Å and 3 Br (2 at 3.34 and 1 at 3.36 Å)", "Sb": "4 S (1 at 2.40, 1 at 2.44 and 2 at 2.75 Å, the nearest two 98° apart) [SbS₄, all to one side, with angles of 86, 89, 98 and 171°]", "S1 and S2": "1 Sb at 2.40 to 2.44 Å and 3 La at 2.99 to 3.15 Å", "S3": "2 Sb at 2.75 Å (171° apart) and 3 La (2 at 3.04 and 1 at 3.13 Å)", "S4": "1 S at 2.08 Å and 3 La (1 at 2.98, 1 at 3.02 and 1 at 3.04 Å)", "Br": "4 La (1 at 3.15, 2 at 3.34 and 1 at 3.36 Å)"}, "shortest_distances_of_other_pairs_Å": {"La–Sb": 3.95}, "lowest_mixture_of_other_formulas": [{"formula": "LaS2", "space_group": "Pnma", "share_of_atoms": 0.5, "formation_energy_eV_per_atom": -2.15, "structure_is_from": "the Materials Project"}, {"formula": "LaSbS2Br2", "space_group": "P2_1/c", "share_of_atoms": 0.333, "formation_energy_eV_per_atom": -1.525, "structure_is_from": "the Materials Project"}, {"formula": "Sb2S3", "space_group": "Pnma", "share_of_atoms": 0.139, "formation_energy_eV_per_atom": -0.304, "structure_is_from": "the Materials Project"}, {"formula": "S", "share_of_atoms": 0.028}], "energy_above_that_mixture_meV_per_atom": -5}, "notes_on_the_results": {"notes": ["Through its 8 S and 1 Br, La1 shares faces with 4 La, edges with 2 La and 2 Sb, and corners with 3 La and 2 Sb. Through its 7 S and 3 Br, La2 shares faces with 2 La, edges with 8 La and 3 Sb, and a corner with 1 La. Through its 4 S, Sb shares edges with 5 La, and corners with 2 La and 2 Sb (Sb–S–Sb 171°).", "The formation energy is relative to double hcp La, rhombohedral Sb, orthorhombic S₈ and solid Br₂.", "The relaxed crystal is itself among the listed phases, one from the Materials Project, and the Materials Project or the COD lists a sample in its space group.", "No moments survive from a start with parallel spins.", "The band gap is direct, at the zone-boundary point k = (0, 0.5, 0.5). Here k is in the reciprocal axes of the conventional cell."]}, "run_times": {"relaxation_and_ground_state": ["The learned potential PET-MAD, first guess at the structure, which DFT may not use (36 atoms): 17 s on 4 vCPUs (Intel Xeon).", "r²SCAN single point, 2 runs (36 atoms): 15 s (12 k-points, spin-polarised) and 17 s (40 k-points) on 16 vCPUs (AMD EPYC).", "r²SCAN single point (36 atoms, 8 k-points): 17 s on 4 vCPUs (AMD EPYC).", "r²SCAN relaxation (36 atoms, 12 k-points, 6 steps): 15 s on 16 vCPUs (AMD EPYC).", "r²SCAN single point with band energies, 2 runs (36 atoms, 12 k-points): 17 s (bands at 15 k-points) and 19 s (bands at 22 k-points) on 16 vCPUs (AMD EPYC).", "r²SCAN+SOC single point with band energies (36 atoms, 8 k-points, bands at 11 k-points): 39 s on 16 vCPUs (AMD EPYC).", "Together these used 35 vCPU-minutes."]}}